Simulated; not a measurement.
{"formula": "PtTe", "space_group": "R-3m", "property": "relaxed structure and ground state", "method": {"name": "BLYP", "program": "dft", "in_general": "The crystal is relaxed with density functional theory in a plane-wave PAW code, using BLYP, a GGA functional, with spin. DFT starts from a learned potential's guess (PET-MAD or PET-OMat) where that lies near the starting structure, and from the starting structure too where the guess goes far. A few collinear magnetic orders are tried wherever a moment survives, and the relaxation keeps the starting symmetry unless such an order lowers it. All this is at 0 K, for perfectly ordered crystals, without zero-point energy, spin–orbit coupling, a Hubbard U or long-range dispersion forces."}, "values": {"volume_Å3_per_atom": 26.92, "density_g_per_cm3": 9.95, "formation_energy_eV_per_atom": -0.338, "band_gap_eV": 0.0, "magnetic_order": "none"}, "structure": {"cell": {"a": 4.075, "c": 22.461}, "sites": [["Pt", "6c", 0, 0, 0.132], ["Te", "6c", 0, 0, 0.4091]], "relaxed_in": "BLYP", "starting_structure": "a measured one from the Crystallography Open Database", "before_relaxation": {"space_group": "R-3m", "cell": {"a": 3.963, "c": 19.98}, "sites": [["Pt", "6c", 0, 0, 0.13], ["Te", "6c", 0, 0, 0.402]]}}, "measured": ["Measured at an unlisted temperature: a = 3.963 Å and c = 19.980 Å (Zeitschrift für Kristallographie 193, 217, 1990; COD 8104022). The relaxed volume is 18.9% larger. In the measured cell, the relaxed fractional coordinates put every atom within 0.15 Å of its measured place. One Pt atom's 3 nearest Te in the measured crystal lie at a mean of 2.60 Å, and in the relaxed one the same atoms lie at a mean of 2.67 Å. Either the calculation or the measurement may be at fault, since published coordinates are often much less sure than the cell."], "notes_on_the_results": {"notes": ["Relaxed PtTe: space group R-3m, 4 atoms in the primitive cell, 26.92 Å³ per atom, 9.95 g/cm³", "Neighbours: Pt has 3 Te at 2.67 Å and 3 Pt at 2.82 Å. Te has 3 Pt at 2.67 Å.", "The strongest bonds, judged by their lengths, form layers, and the shortest contact between those is Te–Te at 4.14 Å.", "Formation energy: −0.338 eV per atom, from fcc Pt (space group Fm-3m) and trigonal Te (space group P3_121).", "Magnetism: no moments. No lower state came from starting with parallel spins.", "Band gap (BLYP): none, so it is a metal. The density of states at the Fermi level, averaged over about 0.1 eV, is 0.55 per eV per atom."]}, "run_times": {"this_calculation": ["BLYP single point, 4 runs (4 atoms): from 3 s (108 k-points, spin-polarised) to 7 s (338 k-points, spin-polarised, light settings) on 4 vCPUs (AMD EPYC), summing to 20 s.", "BLYP relaxation, 2 runs (4 atoms): 9 s (500 k-points, 9 steps) and 11 s (392 k-points, 7 steps) on 4 vCPUs (AMD EPYC).", "BLYP relaxation (4 atoms, 2,048 k-points, 7 steps): 10 s on 16 vCPUs (AMD EPYC).", "BLYP single point with band energies (4 atoms, 400 k-points, bands at 213 k-points): 8 s on 4 vCPUs (AMD EPYC).", "Together these used 5.9 vCPU-minutes."]}}